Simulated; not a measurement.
{"formula": "LaYSc2Se4", "space_group": "P2/m", "property": "relaxed structure and formation energy", "method": {"name": "r²SCAN", "program": "dft", "known_error": "On compounds other than oxides and halides in our tests, it missed measured formation enthalpies by 0.06 eV per atom and volumes by 1.6% on average. Its competing phases and elements may have used any of our builds. Put on one zero, their energies agreed within 0.13 meV per atom in nine of ten, but about one magnetic run in fifty ended in another state."}, "notes": ["A learned potential took the relaxation's first steps, and DFT finished it. No distortion of lower symmetry was looked for, except any that an order of spins or orbitals brings, so the crystal may be unstable against one.", "The hull is built from a list of measured and predicted phases of these elements, in the same method. Most of those were relaxed by a learned potential and then loosely by DFT, which in a few left the potential's cell as it was.", "In our tests the cohesive energies of 22 transition metals missed by 0.4 eV per atom on average, and a compound carries its elements' errors in proportion.", "The states at the Fermi level are averaged over about 0.1 eV.", "A label such as Sc1 counts that element's sites, in the structure's order.", "Our list of phases has no other structure of this formula, so none was compared."], "values": {"formation_energy_eV_per_atom": -1.94, "energy_above_hull_meV_per_atom": 47, "cohesive_energy_eV_per_atom": 5.22, "band_gap_eV": 0.0, "states_at_fermi_level_per_eV_per_atom": 0.59, "unenhanced_sommerfeld_coefficient_mJ_per_K2_per_mol_of_atoms": 1.38, "density_g_per_cm3": 5.67, "volume_Å3_per_atom": 23.19, "magnetic_order": "none", "dimensions_of_bonding": 3, "is_polar": false, "nearest_neighbours_Å": {"Sc–Se": 2.72, "Y–Se": 2.91, "La–Se": 2.98}, "neighbours": {"La": "6 Se (2 at 2.98 and 4 at 2.99 Å), 2 La at 4.01 Å and 4 Y at 4.03 Å [LaSe₆ octahedron, angles 84 to 96°]", "Y": "6 Se at 2.91 Å [YSe₆ octahedron, angles 85 to 95°]", "Sc1": "6 Se at 2.80 Å [ScSe₆ octahedron, angles 85 to 95°]", "Sc2": "6 Se at 2.72 Å [ScSe₆ octahedron, angles 85 to 95°]", "Se1": "3 Sc (1 at 2.72 and 2 at 2.80 Å), 2 Y at 2.91 Å and 1 La at 2.98 Å", "Se2": "3 Sc (2 at 2.72 and 1 at 2.80 Å), 1 Y at 2.91 Å and 2 La at 2.99 Å"}, "lowest_mixture_of_other_formulas": [{"formula": "ScSe", "space_group": "P6_3/mmc", "share_of_atoms": 0.5, "formation_energy_eV_per_atom": -1.836, "structure_is_by_analogy": true}, {"formula": "LaYSe2", "space_group": "R-3m", "share_of_atoms": 0.5, "formation_energy_eV_per_atom": -2.138, "structure_is_by_analogy": true}], "energy_above_that_mixture_meV_per_atom": 47}, "structure": {"cell": {"a": 6.979, "b": 4.014, "c": 7.016, "beta": 109.24}, "sites": [["La", "1a", 0, 0, 0], ["Y", "1e", 0.5, 0.5, 0], ["Sc", "1f", 0, 0.5, 0.5], ["Sc", "1g", 0.5, 0, 0.5], ["Se", "2m", 0.2514, 0, 0.7286], ["Se", "2n", 0.2682, 0.5, 0.2779]], "relaxed_in": "r²SCAN", "before_relaxation": {"source": "a calculated one from the Alexandria database", "space_group": "P2/m", "cell": {"a": 6.986, "b": 3.989, "c": 7.073, "beta": 108.86}, "sites": [["La", "1a", 0, 0, 0], ["Y", "1e", 0.5, 0.5, 0], ["Sc", "1f", 0, 0.5, 0.5], ["Sc", "1g", 0.5, 0, 0.5], ["Se", "2m", 0.2504, 0, 0.7282], ["Se", "2n", 0.2673, 0.5, 0.2778]]}}, "notes_on_the_results": {"notes": ["Through its 6 Se, La shares edges with 2 La, 4 Y and 6 Sc, and corners with 6 Sc. Through its 6 Se, Y shares edges with 4 La, 2 Y and 6 Sc, and corners with 6 Sc. Through its 6 Se, Sc1 shares edges with 4 La, 2 Y and 6 Sc, and corners with 6 Y. Through its 6 Se, Sc2 shares edges with 2 La, 4 Y and 6 Sc, and corners with 6 La.", "The formation energy is relative to double hcp La, hcp Y (ferromagnetic in r²SCAN, unlike the real metal; the moments lower that metal by about 40 meV per Y atom), hcp Sc (ferromagnetic in r²SCAN, unlike the real metal; the moments lower that metal by about 40 meV per Sc atom) and trigonal Se.", "The ScSe in the mixture lies 33 meV per atom below a measured form, which is in space group Fm-3m (COD 1537916).", "No lower state came from starting with parallel or opposed spins."]}, "run_times": {"relaxation_and_ground_state": ["The learned potential PET-MAD, first guess at the structure, which DFT may not use (8 atoms): 13 s on 4 vCPUs (AMD EPYC).", "r²SCAN single point, 9 runs (8 atoms): from 14 s (54 k-points, spin-polarised) to 52 s (168 k-points, spin-polarised, light settings) on 4 vCPUs (Intel Xeon), summing to 3.6 min.", "r²SCAN single point, 5 runs: from 6 s (8 atoms, 432 k-points) to 28 s (16 atoms, 100 k-points, spin-polarised, light settings) on 16 vCPUs, summing to 96 s.", "r²SCAN relaxation (8 atoms, 224 k-points, 4 steps): 10 s on 16 vCPUs (AMD EPYC).", "r²SCAN single point with band energies (8 atoms, 240 k-points, bands at 298 k-points): 10 s on 16 vCPUs (AMD EPYC).", "Together these used 46 vCPU-minutes."]}}